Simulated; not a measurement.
{"formula": "RbInTe2", "space_group": "I4/mcm", "property": "Seebeck coefficient against doping and temperature", "of": {"carriers": "electrons"}, "method": {"name": "Boltzmann equation at a constant relaxation time, on HSE06's bands with spin–orbit coupling, as our own script fitted them to its levels and r²SCAN's", "program": "The DFT code and BoltzTraP2 26.3.1", "known_error": "In our only tests with gaps over 1 eV in r²SCAN, on three oxides and TiCoSb, whose gaps reach 2.2 eV, it fell short of all 14 measured coefficients, typically by a third."}, "notes": ["BoltzTraP2 interpolated the bands from 144 k-points that symmetry leaves distinct, and misses further points near the edges by about 1 meV.", "Each mass is that of one parabolic band with as many electrons and the same conductivity or Seebeck coefficient.", "The values without an axis are for grains of all orientations side by side.", "While one sign of carrier conducts, the coefficient depends on how the relaxation time changes with energy, and not on its length. The second set of values has scattering in proportion to the density of states, which in doped crystals missed measurements by more, nearly always falling short, and sometimes had the wrong sign.", "Doping only moves the Fermi level in the static crystal's bands, which is crude at 10²¹ per cm³. Phonon drag and polarons are left out, and whether the crystal can be so doped or so heated isn't calculated.", "The remaining notes are on the crystal's structure and ground state.", "The gap in r²SCAN+rVV10 is typically 20 to 30% too narrow, by our tests.", "With spin–orbit coupling a gap in r²SCAN+rVV10 is usually too narrow, so it needn't be nearer the real one than the gap without."], "caution": "Some of these results are doubtful; see the notes after them.", "structure": {"cell": {"a": 8.817, "c": 7.39}, "sites": [["Rb", "4a", 0, 0, 0.25], ["In", "4b", 0, 0.5, 0.25], ["Te", "8h", 0.1717, 0.6717, 0]], "relaxed_in": "r²SCAN+rVV10", "starting_structure": "a calculated one from the Materials Project"}, "values": {"net_doping_per_cm3": [1e+18, 1e+19, 1e+20, 1e+21], "seebeck_coefficient_microvolt_per_K": {"300 K": [-346, -166, -81, -42], "600 K": [-475, -286, -149, -67], "900 K": [-568, -374, -208, -87]}, "seebeck_coefficient_with_scattering_by_density_of_states_microvolt_per_K": {"300 K": [-289, -112, -19, 12], "600 K": [-379, -188, -51, 17], "900 K": [-447, -253, -90, 2]}, "seebeck_coefficient_by_axis_microvolt_per_K": {"a": {"300 K": [-344, -164, -73, -39], "600 K": [-465, -276, -138, -62], "900 K": [-554, -360, -195, -81]}, "c": {"300 K": [-348, -170, -90, -45], "600 K": [-489, -302, -163, -72], "900 K": [-587, -393, -223, -93]}}, "conductivity_over_relaxation_time_1e18_per_ohm_m_s": {"300 K": [0.089, 0.87, 7.9, 59], "600 K": [0.083, 0.82, 7.6, 54], "900 K": [0.074, 0.74, 6.9, 48]}, "conductivity_over_relaxation_time_by_axis_1e18_per_ohm_m_s": {"a": {"300 K": [0.082, 0.8, 6.6, 42], "600 K": [0.073, 0.72, 6.2, 38], "900 K": [0.062, 0.61, 5.5, 34]}, "c": {"300 K": [0.1, 1.0, 10, 94], "600 K": [0.1, 1.0, 10, 86], "900 K": [0.099, 0.99, 9.8, 76]}}, "undoped_seebeck_coefficient_microvolt_per_K": {"900 K": -511}, "undoped_seebeck_coefficient_with_scattering_by_density_of_states_microvolt_per_K": {"900 K": -831}, "undoped_seebeck_coefficient_by_axis_microvolt_per_K": {"a": {"900 K": -449}, "c": {"900 K": -594}}, "undoped_conductivity_over_relaxation_time_1e18_per_ohm_m_s": {"900 K": 0.00029}, "undoped_conductivity_over_relaxation_time_by_axis_1e18_per_ohm_m_s": {"a": {"900 K": 0.00025}, "c": {"900 K": 0.00037}}, "undoped_carriers_of_each_sign_per_cm3": {"900 K": 2900000000000000.0}, "fermi_level_above_the_conduction_band_bottom_eV": {"300 K": [-0.04, 0.04, 0.19, 0.46], "600 K": [-0.14, -0.01, 0.17, 0.44], "900 K": [-0.28, -0.09, 0.12, 0.42]}, "conductivity_mass_in_electron_masses": {"300 K": [0.32, 0.32, 0.36, 0.47], "600 K": [0.34, 0.35, 0.37, 0.52], "900 K": [0.38, 0.38, 0.41, 0.58]}, "seebeck_mass_in_electron_masses": {"300 K": [0.32, 0.33, 0.61, 1.4], "600 K": [0.43, 0.46, 0.65, 1.2], "900 K": [0.59, 0.61, 0.74, 1.0]}, "highest_power_factor_over_relaxation_time_1e10_W_per_m_K2_s": {"300 K": 11, "600 K": 27, "900 K": 43}, "doping_at_that_power_factor_per_cm3": {"300 K": 9e+20, "600 K": 7e+20, "900 K": 5e+20}, "seebeck_coefficient_at_that_power_factor_microvolt_per_K": {"300 K": -46, "600 K": -81, "900 K": -122}, "with_a_coefficient_of_at_least_100_microvolt_per_K": {"highest_power_factor_over_relaxation_time_1e10_W_per_m_K2_s": {"300 K": 3.3, "600 K": 24}, "doping_at_that_power_factor_per_cm3": {"300 K": 4e+19, "600 K": 3e+20}, "seebeck_coefficient_at_that_power_factor_microvolt_per_K": {"300 K": -100, "600 K": -101}}, "gap_of_these_bands_eV": 1.58}, "ground_state": {"method": "r²SCAN+rVV10", "program": "dft", "energy_above_hull_meV_per_atom": 0, "magnetic_order": "none"}, "notes_on_the_results": {"notes": ["The bands are r²SCAN's, corrected by a fit to HSE06's own levels at 36 k-points. Near the edges the fit misses a point that is left out of it by about 3 meV, on average.", "The bands have a gap of 1.58 eV, against a gap of 1.21 eV in r²SCAN with spin–orbit coupling.", "Within 0.3 eV of their bottom, the conduction bands have minima at the zone-boundary point k = (1, 0, 0) (one valley) and at a point near k = (0, 0, 0.56) (2 valleys, 0.15 eV higher). Here k is in the reciprocal axes of the conventional cell. Valleys with a barrier of under 15 meV between them count as one.", "The undoped values hang on the gap, and the coefficient above all on the assumption that electrons and holes have the same relaxation time. At 900 K they hold only for a perfect crystal, since a real one's defects can outnumber so few carriers. At 900 K the coefficient can be tens of μV/K off, since the sums count no state over 18 kT from the Fermi level. At 300 and 600 K the gap is too wide for the sums to give them.", "The highest power factor is sought among the dopings of 10¹⁷ to 10²¹ per cm³ that give the coefficient the carriers' own sign, and leave the Fermi level within 0.5 eV of the gap. At 300 and 600 K its coefficient is under 100 μV/K in size, so the carriers' own conduction of heat would leave a poor thermoelectric."]}, "run_times": {"this_property": ["r²SCAN single point, 2 runs (8 atoms): 7 s (32 k-points) and 7 s (5×5×5 k-mesh) on 4 vCPUs (Intel Xeon 6975P-C).", "r²SCAN single point with band energies, 2 runs (8 atoms, 32 k-points): 8 s (bands at 38 k-points) and 8 s (bands at 12 k-points) on 4 vCPUs.", "r²SCAN+SOC single point with band energies, 3 runs (8 atoms, 32 k-points): from 9 s (bands at 18 k-points) to 30 s (bands at 106 k-points) on 16 vCPUs (AMD EPYC), summing to 55 s.", "r²SCAN+SOC single point with band energies, 3 runs (8 atoms, 32 k-points): from 18 s (bands at 8 k-points) to 21 s (bands at 11 k-points) on 4 vCPUs (AMD EPYC), summing to 59 s.", "Gaussian-process model of a hybrid's correction to the bands, 3 runs: 1 to 2 s each on 4 vCPUs (AMD EPYC), summing to 4 s.", "HSE06+SOC single point with band energies, 2 runs (8 atoms, 3×3×3 k-mesh, light settings): 78 s (bands at 12 k-points) and 96 s (bands at 18 k-points) on 16 vCPUs (AMD EPYC).", "BoltzTraP2, band interpolation and Boltzmann transport (8 atoms, 7 bands, 144 irreducible k-points): 3 s on 4 vCPUs (AMD EPYC).", "BoltzTraP2, band interpolation and search for valleys (8 atoms, 7 bands, 144 irreducible k-points): 2 s on 4 vCPUs (AMD EPYC).", "Together these used 68 vCPU-minutes."]}}